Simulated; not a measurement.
{"formula": "Sr3Sn2S7", "space_group": "Pbam", "property": "effective masses", "method": {"name": "r²SCAN without spin–orbit coupling or phonons, as the bare bands' conductivity masses, averaged over each edge's carriers at 300 K", "program": "The DFT code and BoltzTraP2 26.3.1", "known_error": "In our tests against HSE06 with spin–orbit coupling, r²SCAN's mean masses were 8% off for the electrons of 12 semiconductors and 13% off for the holes of nine, which were mostly too light."}, "notes": ["A carrier's mass is the harmonic mean over directions.", "The distance to the next band is the least at one k-point, among the states within 0.1 eV of the edge.", "Spin–orbit coupling splits a degenerate valence top, and can make the holes' density-of-states mass lighter.", "Coordinates of k are in the reciprocal axes of the conventional cell."], "structure": {"cell": {"a": 11.525, "b": 12.855, "c": 4.008}, "sites": [["Sr", "2a", 0, 0, 0], ["Sr", "4g", 0.1151, 0.3482, 0], ["Sn", "4h", 0.2166, 0.6034, 0.5], ["S", "2d", 0, 0.5, 0.5], ["S", "4g", 0.1485, 0.7007, 0], ["S", "4h", 0.0843, 0.1752, 0.5], ["S", "4h", 0.2041, 0.9309, 0.5]], "relaxed_in": "r²SCAN", "starting_structure": "a calculated one from the Materials Project"}, "values": {"electron_mass_mₑ": 0.22, "electron_masses_by_direction_mₑ": {"along c": 0.19, "along a": 0.23, "along b": 0.26}, "electron_density_of_states_mass_mₑ": 0.21, "effective_density_of_conduction_states_at_300_K_per_cm3": 2.4e+18, "conduction_bottom_at": "Γ", "distance_to_the_next_conduction_band_eV": 0.85, "hole_mass_mₑ": 1.2, "hole_masses_by_direction_mₑ": {"along a": 0.43, "along c": 6.0, "along b": 18}, "hole_density_of_states_mass_mₑ": 4.1, "effective_density_of_valence_states_at_300_K_per_cm3": 2.1e+20, "valence_top_at": "zone-boundary point k = (0.5, 0.5, 0.5)", "distance_to_the_next_valence_band_eV": 0.0}, "ground_state": {"method": "r²SCAN", "program": "dft", "energy_above_hull_meV_per_atom": 19, "magnetic_order": "none"}, "notes_on_the_results": {"notes": ["Two bands meet at the valence top.", "The remaining notes are on the crystal's structure and ground state.", "At its size, the gap in r²SCAN is typically 20 to 40% too narrow, by our tests, and can be under half the real one."]}, "run_times": {"this_property": ["r²SCAN single point with band energies, 6 runs (24 atoms, 40 k-points): from 20 s (bands at 28 k-points) to 60 s (bands at 248 k-points) on 16 vCPUs (AMD EPYC), summing to 4.3 min.", "BoltzTraP2, band interpolation and Boltzmann transport (24 atoms, 11 bands, 650 irreducible k-points): 15 s on 4 vCPUs (AMD EPYC).", "Together these used 69 vCPU-minutes."]}}